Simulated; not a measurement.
{"formula": "LaAg3Ti4O12", "space_group": "Im-3", "property": "magnetocrystalline anisotropy and orbital moments", "method": {"name": "r²SCAN with spin–orbit coupling, by second variation with a local stand-in for r²SCAN's exchange–correlation kernel in the spins' response", "program": "dft", "known_error": "On 20 ferromagnetic metals in our tests, given their measured structures and orders, it had the measured easy direction for 15 and the anisotropy constant within a factor of two for 10, but another order can reverse its sign."}, "notes": ["These values belong to the calculated collinear order, which may well not be the real one, and another order would have others.", "The finest k-mesh has 216 points, with 128 empty bands and a smearing of 0.1 eV.", "By its cubic symmetry the crystal has no anisotropy of second order.", "The remaining notes are on the crystal's structure and ground state.", "Without a U, r²SCAN can turn an insulating oxide or halide with moments into a metal.", "r²SCAN can give a metal moments that are too large, or that the real one lacks, and can choose the wrong order."], "structure": {"cell": {"a": 7.649}, "sites": [["Ag", "6b", 0, 0.5, 0.5], ["La", "2a", 0, 0, 0], ["Ti", "8c", 0.25, 0.25, 0.25], ["O", "24g", 0, 0.1962, 0.2833]], "relaxed_in": "r²SCAN", "starting_structure": "a calculated one from the Open Quantum Materials Database"}, "values": {"anisotropy_constant_MJ_per_m3": null}, "ground_state": {"method": "r²SCAN", "program": "dft", "energy_above_hull_meV_per_atom": 22, "magnetic_order": "ferromagnetic"}, "notes_on_the_results": {"notes": ["None of the figures below is given as a value, since it is an oxide or a halide that comes out as a metal, which is often false and then spoils the anisotropy.", "Spin–orbit coupling is added to the collinear state by second variation. In r²SCAN the spin moments within atomic spheres are Ag 0.32, O 0.09 μB. The net spin moment gives μ₀M = 0.10 T.", "Orbital moments within atomic spheres, in second variation, with the spins along a, and positive where parallel to the atom's spin: Ag 0.053 μB.", "The remaining notes are on the crystal's structure and ground state.", "The ground state's Fermi level lies about 0.4 eV below a gap of about 0.8 eV, with 2 holes between them for every 20 atoms."]}, "run_times": {"this_property": ["r²SCAN single point with force-theorem magnetic anisotropy (20 atoms, 6×6×6 k-mesh, spin-polarised): 15 s on 16 vCPUs (AMD EPYC)."]}}